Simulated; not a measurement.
{"formula": "Y4BiAs2Se", "space_group": "P2/m", "property": "relaxed structure and formation energy", "method": {"name": "r²SCAN+rVV10", "program": "dft"}, "notes": ["A learned potential took the relaxation's first steps, and DFT finished it. No distortion of lower symmetry was looked for, except any that an order of spins or orbitals brings, so the crystal may be unstable against one.", "The values with spin–orbit coupling rest on a further run, with no atom moved. All the others leave it out.", "The hull is built from a list of measured and predicted phases of these elements, in the same method. Most of those were relaxed by a learned potential and then loosely by DFT, which in a few left the potential's cell as it was.", "In our tests the cohesive energies of 22 transition metals missed by 0.4 eV per atom on average, and a compound carries its elements' errors in proportion.", "Without spin–orbit coupling, which lowers free atoms of Tl, Pb, Bi and Po, the cohesive energy is too high.", "The states at the Fermi level are averaged over about 0.1 eV.", "A label such as Y1 counts that element's sites, in the structure's order.", "The formation energy is relative to hcp Y (ferromagnetic in r²SCAN+rVV10, unlike the real metal; the moments lower that metal by about 40 meV per Y atom), rhombohedral Bi, grey As and trigonal Se.", "Our list of phases has no other structure of this formula, so none was compared."], "values": {"formation_energy_eV_per_atom": -1.728, "energy_above_hull_meV_per_atom": 36, "cohesive_energy_eV_per_atom": 5.32, "band_gap_eV": 0.0, "states_at_fermi_level_per_eV_per_atom": 0.24, "unenhanced_sommerfeld_coefficient_mJ_per_K2_per_mol_of_atoms": 0.57, "density_g_per_cm3": 6.36, "volume_Å3_per_atom": 25.9, "magnetic_order": "none", "formation_energy_with_spin_orbit_eV_per_atom": -1.724, "band_gap_with_spin_orbit_eV": 0.0, "states_at_fermi_level_with_spin_orbit_per_eV_per_atom": 0.25, "dimensions_of_bonding": 3, "is_polar": false, "nearest_neighbours_Å": {"Y–As": 2.87, "Y–Se": 3.01, "Y–Bi": 3.05}, "neighbours": {"Y1": "3 As (1 at 2.87 and 2 at 2.91 Å), 2 Se at 3.01 Å and 1 Bi at 3.05 Å", "Y2": "3 As (2 at 2.87 and 1 at 2.91 Å), 1 Se at 3.01 Å and 2 Bi at 3.05 Å [YAs₃Se, with angles of 91, 92, 93 and 175°]", "Bi": "6 Y at 3.05 Å [octahedron, angles 86 to 94°]", "As1": "6 Y at 2.91 Å", "As2": "6 Y at 2.87 Å", "Se": "6 Y at 3.01 Å"}, "shortest_distances_of_other_pairs_Å": {"Y–Y": 3.95}, "lowest_mixture_of_other_formulas": [{"formula": "Y3As2Se", "space_group": "Immm", "share_of_atoms": 0.75, "formation_energy_eV_per_atom": -1.972, "structure_is_from": "OQMD"}, {"formula": "YBi", "space_group": "Fm-3m", "share_of_atoms": 0.25, "formation_energy_eV_per_atom": -1.141, "structure_is_from": "the Materials Project"}], "energy_above_that_mixture_meV_per_atom": 36}, "structure": {"cell": {"a": 7.226, "b": 4.169, "c": 7.284, "beta": 109.26}, "sites": [["Y", "2m", 0.2489, 0, 0.734], ["Y", "2n", 0.2611, 0.5, 0.269], ["Bi", "1a", 0, 0, 0], ["As", "1f", 0, 0.5, 0.5], ["As", "1g", 0.5, 0, 0.5], ["Se", "1e", 0.5, 0.5, 0]], "relaxed_in": "r²SCAN+rVV10", "before_relaxation": {"source": "a calculated one from the Alexandria database", "space_group": "P2/m", "cell": {"a": 7.269, "b": 4.194, "c": 7.328, "beta": 109.21}, "sites": [["Y", "2m", 0.2492, 0, 0.7335], ["Y", "2n", 0.2621, 0.5, 0.2698], ["Bi", "1a", 0, 0, 0], ["As", "1f", 0, 0.5, 0.5], ["As", "1g", 0.5, 0, 0.5], ["Se", "1e", 0.5, 0.5, 0]]}}, "notes_on_the_results": {"notes": ["Through its 3 As and 2 Se, Y1 shares edges with 8 Y, and corners with 9 Y (Y–As/Se–Y 93 to 180°). Through its 3 As and 1 Se, Y2 shares edges with 5 Y, and corners with 10 Y (Y–As/Se–Y 93 to 180°). That count leaves out Bi.", "No lower state came from starting with parallel spins."], "on_the_method": {"known_error": "On compounds with a large volume per atom in our tests, it missed measured formation enthalpies by 0.06 eV per atom and volumes by 1.7% on average. Its competing phases and elements may have used any of our builds. Put on one zero, their energies agreed within 0.13 meV per atom in nine of ten, but about one magnetic run in fifty ended in another state."}}, "run_times": {"relaxation_and_ground_state": ["The learned potential PET-MAD, first guess at the structure, which DFT may not use (8 atoms): 9 s on 4 vCPUs (Intel Xeon).", "r²SCAN+rVV10 single point, 2 runs (8 atoms): 12 s (144 k-points, light settings) and 14 s (48 k-points, spin-polarised) on 4 vCPUs (AMD EPYC).", "r²SCAN+rVV10 single point, 3 runs (8 atoms): from 7 s (144 k-points, spin-polarised, light settings) to 12 s (420 k-points) on 16 vCPUs (AMD EPYC), summing to 27 s.", "r²SCAN+rVV10 relaxation (8 atoms, 200 k-points, 5 steps): 14 s on 16 vCPUs (AMD EPYC).", "r²SCAN+rVV10 single point with band energies (8 atoms, 240 k-points, bands at 299 k-points): 14 s on 16 vCPUs (AMD EPYC).", "r²SCAN+rVV10 single point with density of states (8 atoms, 96 k-points, 768-point k-mesh for the density of states): 9 s on 16 vCPUs (AMD EPYC).", "r²SCAN+rVV10+SOC single point with density of states (8 atoms, 96 k-points, 768-point k-mesh for the density of states): 30 s on 16 vCPUs (AMD EPYC).", "Together these used 27 vCPU-minutes."]}}